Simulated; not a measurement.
{"formula": "Cs2NbTe3", "space_group": "Cmcm", "property": "relaxed structure and formation energy", "method": {"name": "r²SCAN+rVV10", "program": "dft"}, "notes": ["The values with spin–orbit coupling rest on a further run, with no atom moved and the spins started along c. All the others leave it out.", "The hull is built from a list of measured and predicted phases of these elements, in the same method. Most of those were relaxed by a learned potential and then loosely by DFT, which in a few left the potential's cell as it was.", "In our tests the cohesive energies of 22 transition metals missed by 0.4 eV per atom on average, and a compound carries its elements' errors in proportion.", "A label such as Te1 counts that element's sites, in the structure's order.", "The formation energy is relative to bcc Cs, bcc Nb and trigonal Te.", "Our list of phases has no other structure of this formula, so none was compared.", "Without a U, the gap in r²SCAN+rVV10 of a compound with moments on an open d shell can be several times too narrow.", "r²SCAN+rVV10 can choose the wrong magnetic order, or give one to a crystal that really has none."], "caution": "Some of these results are doubtful; see the notes after them.", "structure": {"cell": {"a": 13.179, "b": 10.24, "c": 7.593}, "sites": [["Cs", "8g", 0.1543, 0.1746, 0.25], ["Nb", "4c", 0, 0.5915, 0.25], ["Te", "4c", 0, 0.8476, 0.25], ["Te", "8e", 0.362, 0, 0]], "relaxed_in": "r²SCAN+rVV10", "before_relaxation": {"source": "a calculated one from the Open Quantum Materials Database", "space_group": "Cmcm", "cell": {"a": 13.732, "b": 10.308, "c": 7.68}, "sites": [["Cs", "8g", 0.1568, 0.171, 0.25], ["Nb", "4c", 0, 0.5919, 0.25], ["Te", "4c", 0, 0.8477, 0.25], ["Te", "8e", 0.3673, 0, 0]]}}, "values": {"formation_energy_eV_per_atom": -0.943, "energy_above_hull_meV_per_atom": 57, "cohesive_energy_eV_per_atom": 3.58, "band_gap_eV": 0.74, "gap_is_direct": false, "least_direct_gap_eV": 0.8, "density_g_per_cm3": 4.81, "volume_Å3_per_atom": 42.69, "magnetic_order": "ferromagnetic", "kind_of_order_is_decided_in_this_method": false, "net_moment_μB_per_formula_unit": 1.0, "formation_energy_with_spin_orbit_eV_per_atom": -0.938, "band_gap_with_spin_orbit_eV": 0.73, "dimensions_of_bonding": 3, "is_polar": false, "nearest_neighbours_Å": {"Nb–Te": 2.62, "Cs–Te": 3.78}, "neighbours": {"Cs": "7 Te at 3.78 to 4.31 Å and 1 Cs at 4.07 Å [1 more Te at 4.89 Å]", "Nb": "5 Te (1 at 2.62 and 4 at 2.79 Å) [NbTe₅ square pyramid]", "Te1": "1 Nb at 2.62 Å and 6 Cs (2 at 3.92 and 4 at 4.31 Å)", "Te2": "2 Nb at 2.79 Å (99° apart) and 4 Cs (2 at 3.78 and 2 at 3.84 Å)"}, "lowest_mixture_of_other_formulas": [{"formula": "Cs3NbTe4", "space_group": "Pnma", "share_of_atoms": 0.859, "formation_energy_eV_per_atom": -1.056, "structure_is_by_analogy": true}, {"formula": "CsNb12Te16", "space_group": "Cm", "share_of_atoms": 0.082, "formation_energy_eV_per_atom": -0.62, "structure_is_by_analogy": true}, {"formula": "CsNb3Te3", "space_group": "P2_1/m", "share_of_atoms": 0.059, "formation_energy_eV_per_atom": -0.708, "structure_is_from": "OQMD"}], "energy_above_that_mixture_meV_per_atom": 57}, "notes_on_the_results": {"notes": ["DFT reaches this structure both by itself and after a learned potential has taken the relaxation's first steps. No distortion of lower symmetry was looked for, except any that an order of spins or orbitals brings, so the crystal may be unstable against one.", "Through its 5 Te, Nb shares edges with 2 Nb. That count leaves out Cs.", "The magnetic order is undecided, since the lowest states are too close to rank with confidence.", "The band gap is indirect, from the zone-boundary point k = (0, 0, 0.5) to the zone-boundary point k = (1, 0, 0). Both edges of the gap belong to the majority spin. The least direct gap within one spin lies at the zone-boundary point k = (1, 0, 0). Here k is in the reciprocal axes of the conventional cell."], "on_the_method": {"known_error": "On compounds with a large volume per atom in our tests, it missed measured formation enthalpies by 0.06 eV per atom and volumes by 1.7% on average. Its competing phases and elements may have used any of our builds. Put on one zero, their energies agreed within 0.13 meV per atom in nine of ten, but about one magnetic run in fifty ended in another state."}}, "run_times": {"relaxation_and_ground_state": ["The learned potential PET-MAD, first guess at the structure, which DFT may not use (12 atoms): 15 s on 4 vCPUs (Intel Xeon).", "r²SCAN+rVV10 single point, 12 runs: from 9 s (12 atoms, 24 k-points, spin-polarised, light settings) to 64 s (12 atoms, 128 k-points, spin-polarised) on 4 vCPUs, summing to 6.8 min.", "r²SCAN+rVV10 single point, 2 runs (spin-polarised): 14 s (24 atoms, 16 k-points, light settings) and 19 s (12 atoms, 128 k-points) on 16 vCPUs (AMD EPYC).", "r²SCAN+rVV10 relaxation, 4 runs (12 atoms, spin-polarised): from 23 s (105 k-points, 2 steps) to 63 s (3×3×3 k-mesh, 6 steps) on 4 vCPUs, summing to 3.1 min.", "r²SCAN+rVV10 relaxation, 2 runs (spin-polarised, 2 steps): 14 s (12 atoms, 36 k-points) and 60 s (24 atoms, 48 k-points) on 16 vCPUs (AMD EPYC).", "r²SCAN+rVV10 single point with band energies (12 atoms, 96 k-points, bands at 71 k-points, spin-polarised): 34 s on 16 vCPUs (AMD EPYC).", "r²SCAN+rVV10 single point with band energies, 2 runs (12 atoms, spin-polarised): 19 s (24 k-points, bands at 13 k-points) and 37 s (96 k-points, bands at 19 k-points) on 4 vCPUs (AMD EPYC 9R45).", "r²SCAN+rVV10+SOC single point with band energies (12 atoms, 24 k-points, bands at 13 k-points): 36 s on 16 vCPUs (AMD EPYC).", "Together these used 92 vCPU-minutes."]}}